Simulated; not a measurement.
{"formula": "AsPSe3", "space_group": "Ima2", "property": "band gap under pressure", "method": {"name": "r²SCAN+rVV10, from cells of slightly less and more volume with the shape and atoms relaxed, at 0 K", "program": "dft", "known_error": "In our tests of r²SCAN on nine mostly stiff crystals without moments, the gap's dE/d ln V was on average 1.0 eV from the measured one and its dE/dP 7 meV per GPa, though a soft crystal's error per GPa can be many times that."}, "notes": ["Its molecules, chains or layers are only weakly bound to one another, so the modulus, and any slope per GPa, is rough.", "The remaining notes are on the crystal's structure and ground state.", "The gap in r²SCAN+rVV10 is typically 20 to 30% too narrow, by our tests."], "caution": "Some of these results are doubtful; see the notes after them.", "values": {"gap_slope_with_pressure_meV_per_GPa": -357, "gap_slope_with_log_volume_eV": 1.95, "least_direct_gap_slope_with_log_volume_eV": 1.0, "hydrostatic_bulk_modulus_GPa": 5.4}, "structure": {"cell": {"a": 14.064, "b": 8.856, "c": 6.199}, "sites": [["As", "4b", 0.25, 0.0866, 0], ["P", "4b", 0.25, 0.067, 0.484], ["Se", "4b", 0.25, 0.6306, 0.7531], ["Se", "8c", 0.1307, 0.0323, 0.7299]], "relaxed_in": "r²SCAN+rVV10", "starting_structure": "a calculated one from the Alexandria database"}, "ground_state": {"method": "r²SCAN+rVV10", "program": "dft", "energy_above_hull_meV_per_atom": 177, "band_gap_eV": 1.35, "magnetic_order": "none"}, "notes_on_the_results": {"notes": ["With 2% less and more volume (steps of 0.02 in ln V), and the shape and atoms relaxed, the pressure changes by +0.12 and −0.10 GPa, which is a bulk modulus of 5.4 GPa. Each 1% of volume changes a by 0.52%, b by 0.39% and c by 0.09%.", "The r²SCAN+rVV10 gap changes by −40 meV when squeezed and by +38 meV when stretched, so dE/d ln V is 1.95 eV and dE/dP is −357.3 meV per GPa.", "The least direct gap changes by −20 meV when squeezed and by +20 meV when stretched, so its dE/d ln V is 1.00 eV and its dE/dP is −183.7 meV per GPa.", "A small strain leads to a lower energy, so the structure may be unstable, and these results are for it with its symmetry kept."]}, "run_times": {"this_property": ["r²SCAN+rVV10 relaxation in a fixed cell, 6 runs (10 atoms, 120 k-points): from 9 s (1 step) to 66 s (6 steps) on 16 vCPUs (AMD EPYC), summing to 3.0 min.", "r²SCAN+rVV10 single point with band energies (10 atoms, 24 k-points, bands at 41 k-points): 21 s on 16 vCPUs (Intel Xeon).", "r²SCAN+rVV10 single point with band energies, 2 runs (10 atoms, 24 k-points, bands at 30 k-points): 20 s each on 4 vCPUs (AMD EPYC).", "Together these used 56 vCPU-minutes."]}}